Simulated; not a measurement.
{"formula": "Sr2Rh4SnBi3", "space_group": "P-4m2", "property": "relaxed structure and formation energy", "method": {"name": "r²SCAN", "program": "dft", "known_error": "On compounds other than oxides and halides in our tests, it missed measured formation enthalpies by 0.06 eV per atom and volumes by 1.6% on average. Its competing phases and elements may have used any of our builds. Put on one zero, their energies agreed within 0.13 meV per atom in nine of ten, but about one magnetic run in fifty ended in another state."}, "notes": ["A learned potential took the relaxation's first steps, and DFT finished it. No distortion of lower symmetry was looked for, except any that an order of spins or orbitals brings, so the crystal may be unstable against one.", "The values with spin–orbit coupling rest on a further run, with no atom moved and the spins started along c. All the others leave it out. In our tests on four compounds of Pb, formation energies lay 0.12 eV per atom below measured enthalpies on average without the coupling, and 0.03 below with it.", "The hull is built from a list of measured and predicted phases of these elements, in the same method. Most of those were relaxed by a learned potential and then loosely by DFT, which in a few left the potential's cell as it was.", "In our tests the cohesive energies of 22 transition metals missed by 0.4 eV per atom on average, and a compound carries its elements' errors in proportion.", "Without spin–orbit coupling, which lowers free atoms of Tl, Pb, Bi and Po, the cohesive energy is too high.", "The states at the Fermi level are averaged over about 0.1 eV.", "A label such as Rh1 counts that element's sites, in the structure's order.", "The formation energy is relative to fcc Sr (ferromagnetic in r²SCAN, unlike the real metal; the moments lower that metal by about 8 meV per Sr atom), fcc Rh, grey Sn and rhombohedral Bi.", "Our list of phases has no other structure of this formula, so none was compared.", "r²SCAN puts grey tin, the reference for Sn, about 0.1 eV per atom too far below white tin, the metal (against the real difference in Mehl et al., arXiv:2010.07168). So a metal's formation energy can be about 0.1 eV too high for each Sn atom, as our fit to measured intermetallics also finds, with a wide scatter. That changes its energy above the hull only where elemental Sn is a competing phase.", "The magnetic orders were compared without spin–orbit coupling, which is strong on Rh, and can change which is lowest."], "caution": "Some of these results are doubtful; see the notes after them.", "structure": {"cell": {"a": 4.638, "c": 10.94}, "sites": [["Sr", "2g", 0, 0.5, 0.2487], ["Rh", "1a", 0, 0, 0], ["Rh", "1b", 0.5, 0.5, 0], ["Rh", "2g", 0, 0.5, 0.6247], ["Sn", "1c", 0.5, 0.5, 0.5], ["Bi", "1d", 0, 0, 0.5], ["Bi", "2g", 0, 0.5, 0.8708]], "relaxed_in": "r²SCAN", "before_relaxation": {"source": "a calculated one from the Alexandria database", "space_group": "P-4m2", "cell": {"a": 4.647, "c": 11.141}, "sites": [["Sr", "2g", 0, 0.5, 0.2496], ["Rh", "1a", 0, 0, 0], ["Rh", "1b", 0.5, 0.5, 0], ["Rh", "2g", 0, 0.5, 0.6267], ["Sn", "1c", 0.5, 0.5, 0.5], ["Bi", "1d", 0, 0, 0.5], ["Bi", "2g", 0, 0.5, 0.8698]]}}, "values": {"formation_energy_eV_per_atom": -0.518, "energy_above_hull_meV_per_atom": 43, "cohesive_energy_eV_per_atom": 4.06, "band_gap_eV": 0.0, "states_at_fermi_level_per_eV_per_atom": 0.55, "unenhanced_sommerfeld_coefficient_mJ_per_K2_per_mol_of_atoms": 1.29, "density_g_per_cm3": 9.4, "volume_Å3_per_atom": 23.54, "magnetic_order": "ferromagnetic", "kind_of_order_is_decided_in_this_method": false, "net_moment_μB_per_formula_unit": 0.62, "formation_energy_with_spin_orbit_eV_per_atom": -0.476, "band_gap_with_spin_orbit_eV": 0.0, "states_at_fermi_level_with_spin_orbit_per_eV_per_atom": 0.58, "dimensions_of_bonding": 3, "is_polar": false, "nearest_neighbours_Å": {"Rh–Bi": 2.69, "Rh–Sn": 2.69, "Sr–Bi": 3.53}, "neighbours": {"Sr": "6 Bi (4 at 3.53 and 2 at 3.60 Å), 8 Rh (4 at 3.56 and 4 at 3.58 Å) and 2 Sn at 3.60 Å [1 more Bi at 4.13 Å]", "Rh1 and Rh2": "4 Bi at 2.72 Å, 4 Rh at 3.28 Å and 4 Sr at 3.58 Å", "Rh3": "2 Sn at 2.69 Å, 3 Bi at 2.69 Å and 4 Sr at 3.56 Å", "Sn": "4 Rh at 2.69 Å, 4 Bi at 3.28 Å and 4 Sr at 3.60 Å [distorted cuboctahedron]", "Bi1": "4 Rh at 2.69 Å, 4 Sn at 3.28 Å and 4 Sr at 3.60 Å [distorted cuboctahedron]", "Bi2": "5 Rh (1 at 2.69 and 4 at 2.72 Å) and 4 Sr at 3.53 Å [1 more Sr at 4.13 Å]"}, "lowest_mixture_of_other_formulas": [{"formula": "SrBi", "space_group": "P-62m", "share_of_atoms": 0.4, "formation_energy_eV_per_atom": -1.019, "structure_is_by_analogy": true}, {"formula": "Rh3Sn", "space_group": "I4/mmm", "share_of_atoms": 0.4, "formation_energy_eV_per_atom": -0.289, "structure_is_from": "our own calculations"}, {"formula": "RhBi", "space_group": "P6_3/mmc", "share_of_atoms": 0.2, "formation_energy_eV_per_atom": -0.192, "structure_is_from": "the Materials Project"}], "energy_above_that_mixture_meV_per_atom": 43}, "notes_on_the_results": {"notes": ["The magnetic order is undecided, since the lowest states are too close to rank with confidence. DFT often gives a metal weak moments that the real one lacks, so this one's may not be real."]}, "run_times": {"relaxation_and_ground_state": ["The learned potential PET-MAD, first guess at the structure, which DFT may not use (10 atoms): 11 s on 4 vCPUs (AMD EPYC).", "r²SCAN single point, 7 runs: from 11 s (10 atoms, 128 k-points, light settings) to 71 s (20 atoms, 64 k-points, spin-polarised, light settings) on 4 vCPUs (AMD EPYC), summing to 3.7 min.", "r²SCAN single point, 9 runs (spin-polarised): from 14 s (10 atoms, 384 k-points) to 49 s (20 atoms, 64 k-points, light settings) on 16 vCPUs (AMD EPYC), summing to 5.5 min.", "r²SCAN relaxation (10 atoms, 192 k-points, spin-polarised, 5 steps): 22 s on 16 vCPUs (AMD EPYC).", "r²SCAN single point with band energies (10 atoms, 512 k-points, bands at 111 k-points, spin-polarised): 44 s on 16 vCPUs (AMD EPYC).", "r²SCAN single point with density of states (10 atoms, 147 k-points, 1,176-point k-mesh for the density of states, spin-polarised): 28 s on 16 vCPUs (AMD EPYC).", "r²SCAN+SOC single point with density of states (10 atoms, 147 k-points, 1,176-point k-mesh for the density of states): 67 s on 16 vCPUs (AMD EPYC).", "Together these used 2.4 vCPU-hours."]}}